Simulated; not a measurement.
{"formula": "Fe6Sn23", "space_group": "Fm-3m", "property": "magnetic ground state among collinear orders", "method": {"name": "r²SCAN", "program": "dft", "known_error": "On metals of V to Ni other than oxides and halides in our tests, it told rightly whether a magnet has a net moment or is an antiferromagnet in 82 of 96, made strong magnets' net moments 14% too large on average, and gave moments to 13 of 22 that have no magnetic order. Its competing phases and elements may have used any of our builds. Put on one zero, their energies agreed within 0.13 meV per atom in nine of ten, but about one magnetic run in fifty ended in another state."}, "notes": ["The moments are spins alone, and a site's is that within a sphere whose radius is about 0.4 of its atom's shortest bond.", "A label such as Sn1 counts that element's sites, in the structure's order.", "The values with spin–orbit coupling rest on a further run, with no atom moved and the spins started along c. All the others leave it out.", "r²SCAN puts the magnetic metals Cr, Fe and Co too low in energy beside many of their compounds, so one that has been made can seem unstable, most of all where that element is among its competing phases. r²SCAN puts grey tin, the reference for Sn, about 0.1 eV per atom too far below white tin, the metal (against the real difference in Mehl et al., arXiv:2010.07168). So a metal's formation energy can be about 0.1 eV too high for each Sn atom, as our fit to measured intermetallics also finds, with a wide scatter. That changes its energy above the hull only where elemental Sn is a competing phase.", "Plain r²SCAN's moments in the antiferromagnetic metals that we tested were about right where the measured ones are large, but 1 to 2 μB too high where those are about 2 μB or less. Plain r²SCAN also gives moments, small or large, to many metals that have no magnetic order."], "caution": "Some of these results are doubtful; see the notes after them.", "values": {"magnetic_order": "antiferromagnetic", "kind_of_order_is_decided_in_this_method": true, "net_moment_μB_per_formula_unit": 0.0, "site_moments_μB": {"Fe": [2.5, -2.5], "Sn1": [0.1, -0.1], "Sn4": [0.05, -0.05, 0.02, -0.02]}, "with_spin_orbit": {"sizes_of_spin_moments_μB": {"Fe": 2.51}}, "without_it_on_the_same_k_points": {"sizes_of_spin_moments_μB": {"Fe": 2.51}}, "list_of_orders": [{"order": "the ground state's order (spins opposed in 2/3 of the Fe–Fe pairs at 4.67 Å and none at 5.15 Å)", "energy_meV_per_magnetic_atom": -51}, {"order": "spins opposed in half of the Fe–Fe pairs at 4.67 Å and none at 5.15 Å", "energy_meV_per_magnetic_atom": -39}, {"order": "spins opposed in none of the Fe–Fe pairs at 4.67 Å and half at 5.15 Å", "energy_meV_per_magnetic_atom": -11.1}, {"order": "parallel spins", "energy_meV_per_magnetic_atom": 0}]}, "structure": {"cell": {"a": 13.877}, "sites": [["Fe", "24e", 0.2599, 0, 0], ["Sn", "4a", 0, 0, 0], ["Sn", "8c", 0.25, 0.25, 0.25], ["Sn", "32f", 0.3853, 0.3853, 0.3853], ["Sn", "48h", 0, 0.171, 0.171]], "relaxed_in": "r²SCAN", "starting_structure": "a calculated one from the Open Quantum Materials Database"}, "ground_state": {"method": "r²SCAN", "program": "dft", "energy_above_hull_meV_per_atom": 239}, "notes_on_the_results": {"notes": ["By their coarse meshes of k-points, the list's energies can be several meV off.", "Spins are opposed in 2/3 of the Fe–Fe pairs at 4.71 Å and in none at 5.10 Å.", "This is the lowest state found from 12 collinear starts. The list's distances and energies, per Fe, are from rougher runs with fewer k-points, on the structure relaxed from parallel spins. With the two compared states relaxed and with the full k-points, this state lies 49 meV per Fe below parallel spins. The list leaves out further states, from +1.3 up.", "In its magnetic order, a distortion strains the crystal by up to 0.2% and shifts atoms by up to 0.04 Å, which is averaged out in the structure that is given."]}}